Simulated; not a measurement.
{"formula": "TaO(AsO4)", "space_group": "P4/n", "property": "Seebeck coefficient against doping and temperature", "of": {"carriers": "holes"}, "method": {"name": "Boltzmann equation at a constant relaxation time, on r²SCAN's bands with spin–orbit coupling", "program": "The DFT code and BoltzTraP2 26.3.1", "known_error": "In our only tests with gaps over 1 eV in r²SCAN, on three oxides and TiCoSb, whose gaps reach 2.2 eV, it fell short of all 14 measured coefficients, typically by a third."}, "notes": ["BoltzTraP2 interpolated the bands from 140 k-points that symmetry leaves distinct, and misses further points near the edges by about 1 meV.", "Each mass is that of one parabolic band with as many holes and the same conductivity or Seebeck coefficient.", "The values without an axis are for grains of all orientations side by side.", "While one sign of carrier conducts, the coefficient depends on how the relaxation time changes with energy, and not on its length. The second set of values has scattering in proportion to the density of states, which in doped crystals missed measurements by more, nearly always falling short, and sometimes had the wrong sign.", "Doping only moves the Fermi level in the static crystal's bands, which is crude at 10²¹ per cm³. Phonon drag and polarons are left out, and whether the crystal can be so doped or so heated isn't calculated.", "The remaining notes are on the crystal's structure and ground state.", "In a wide-gap oxide of Ti, V, Nb, Ta, Mo or W, the gap in r²SCAN is typically 0 to 15% below the measured edge of absorption, by our tests."], "caution": "Some of these results are doubtful; see the notes after them.", "values": {"net_doping_per_cm3": [1e+18, 1e+19, 1e+20, 1e+21], "seebeck_coefficient_microvolt_per_K": {"300 K": [784, 586, 388, 192], "600 K": [850, 652, 454, 256], "900 K": [884, 686, 488, 290]}, "seebeck_coefficient_with_scattering_by_density_of_states_microvolt_per_K": {"300 K": [758, 560, 363, 172], "600 K": [835, 637, 439, 243], "900 K": [874, 676, 477, 280]}, "seebeck_coefficient_by_axis_microvolt_per_K": {"a": {"300 K": [767, 568, 370, 175], "600 K": [832, 634, 435, 238], "900 K": [869, 671, 472, 275]}, "c": {"300 K": [796, 598, 399, 203], "600 K": [860, 661, 463, 265], "900 K": [891, 693, 494, 296]}}, "conductivity_over_relaxation_time_1e18_per_ohm_m_s": {"300 K": [0.0066, 0.066, 0.66, 6.4], "600 K": [0.0058, 0.058, 0.57, 5.6], "900 K": [0.0052, 0.052, 0.52, 5.1]}, "conductivity_over_relaxation_time_by_axis_1e18_per_ohm_m_s": {"a": {"300 K": [0.0038, 0.038, 0.38, 3.5], "600 K": [0.0029, 0.029, 0.29, 2.7], "900 K": [0.0024, 0.024, 0.24, 2.3]}, "c": {"300 K": [0.012, 0.12, 1.2, 12], "600 K": [0.012, 0.12, 1.2, 11], "900 K": [0.011, 0.11, 1.1, 11]}}, "fermi_level_below_the_valence_band_top_eV": {"300 K": [-0.18, -0.12, -0.06, 0.01], "600 K": [-0.4, -0.28, -0.16, -0.04], "900 K": [-0.65, -0.47, -0.29, -0.1]}, "conductivity_mass_in_electron_masses": {"300 K": [4.3, 4.3, 4.3, 4.4], "600 K": [4.9, 4.9, 4.9, 5.0], "900 K": [5.4, 5.4, 5.4, 5.5]}, "seebeck_mass_in_electron_masses": {"300 K": [9.5, 9.5, 9.5, 9.0], "600 K": [7.9, 7.9, 7.9, 7.7], "900 K": [6.9, 6.9, 6.9, 6.7]}, "highest_power_factor_over_relaxation_time_1e10_W_per_m_K2_s": {"300 K": 24, "600 K": 37, "900 K": 43}, "doping_at_that_power_factor_per_cm3": {"300 K": 1e+21, "600 K": 1e+21, "900 K": 1e+21}, "seebeck_coefficient_at_that_power_factor_microvolt_per_K": {"300 K": 192, "600 K": 256, "900 K": 290}, "gap_of_these_bands_eV": 4.13}, "structure": {"origin_choice": 2, "cell": {"a": 6.61, "c": 3.969}, "sites": [["Ta", "2c", 0.25, 0.25, 0.2747], ["As", "2a", 0.25, 0.75, 0], ["O", "2c", 0.25, 0.25, 0.7348], ["O", "8g", 0.0458, 0.7004, 0.7638]], "relaxed_in": "r²SCAN", "starting_structure": "a calculated one from the Open Quantum Materials Database"}, "ground_state": {"method": "r²SCAN", "program": "dft", "energy_above_hull_meV_per_atom": 15, "magnetic_order": "none"}, "notes_on_the_results": {"notes": ["The bands have a gap of 4.13 eV, against a gap of 4.16 eV without spin–orbit coupling.", "Within 0.3 eV of their top, the valence bands have maxima at R (2 valleys, shared by 2 bands), at Z (one valley, 0.05 eV lower) and at Z (one valley, 0.07 eV lower). Valleys with a barrier of under 15 meV between them count as one.", "The highest power factor is sought among the dopings of 10¹⁷ to 10²¹ per cm³ that give the coefficient the carriers' own sign, and leave the Fermi level within 0.5 eV of the gap. At 300, 600 and 900 K it is still rising at one of those limits.", "The remaining notes are on the crystal's structure and ground state.", "The crystal lies 15 meV per atom above another structure of this formula, one from our own calculations in space group Cmc2_1."]}, "run_times": {"this_property": ["r²SCAN+SOC single point with band energies, 3 runs (14 atoms, 48 k-points): from 6 s (bands at 39 k-points) to 20 s (bands at 115 k-points) on 16 vCPUs, summing to 37 s.", "BoltzTraP2, band interpolation and Boltzmann transport (14 atoms, 17 bands, 140 irreducible k-points): 5 s on 4 vCPUs (Intel Xeon).", "BoltzTraP2, band interpolation and search for valleys (14 atoms, 17 bands, 140 irreducible k-points): 2 s on 4 vCPUs (Intel Xeon).", "Together these used 10 vCPU-minutes."]}}